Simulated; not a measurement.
{"formula": "YScIrO6", "space_group": "P-31c", "property": "band gap", "method": {"name": "HSE06, without phonons or spin–orbit coupling", "program": "dft", "known_error": "In our one test on a magnet of a 4d or 5d metal HSE06's gap was about 2 eV wider than the measured one, and in 44 magnetic insulators of 3d metals it missed by 0.7 eV on average."}, "notes": ["Whether the gap is direct is judged in the zone of the magnetic cell, which is twice as large as the crystal's primitive cell and folds its bands.", "Spin–orbit coupling, which is left out, may change this gap.", "The remaining notes are on the crystal's structure and ground state.", "The magnetic orders were compared without spin–orbit coupling, which is strong on Ir, and can change which is lowest.", "r²SCAN can choose the wrong magnetic order, or give one to a crystal that really has none."], "caution": "Some of these results are doubtful; see the notes after them.", "structure": {"cell": {"a": 5.24, "c": 9.632}, "sites": [["Y", "2b", 0, 0, 0], ["Sc", "2c", "1/3", "2/3", 0.25], ["Ir", "2d", "2/3", "1/3", 0.25], ["O", "12i", 0.0241, 0.3661, 0.638]], "relaxed_in": "r²SCAN", "starting_structure": "a calculated one from the Alexandria database"}, "values": {"band_gap_eV": 1.73, "gap_type": "indirect", "least_direct_gap_eV": 1.79, "band_gap_with_spin_orbit_eV": null}, "ground_state": {"method": "r²SCAN", "program": "dft", "energy_above_hull_meV_per_atom": 29, "band_gap_eV": 0.56, "band_gap_with_spin_orbit_eV": 0.45, "magnetic_order": "antiferromagnetic", "kind_of_order_is_decided_in_this_method": false}, "notes_on_the_results": {"notes": ["HSE06 can hold up moments and open a false gap in a compound of a 4d or 5d metal that is really a metal, as many ruthenates and molybdates are.", "HSE06 with spin–orbit coupling isn't set up here for magnets. The change that the coupling makes in r²SCAN would leave a gap of 1.62 eV, but what it does to this partly filled shell there needn't hold in HSE06.", "The remaining notes are on the crystal's structure and ground state.", "The magnetic order is undecided, since the states that were compared may fill their orbitals differently.", "The ground state's band edges weren't searched for again with spin–orbit coupling, so its gap with that may be too wide."]}, "run_times": {"this_property": ["HSE06 single point with band energies (36 atoms, 16 k-points, bands at 8 k-points, spin-polarised): 2.2 min on 16 vCPUs (AMD EPYC)."]}}